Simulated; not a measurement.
{"formula": "InAl7N8", "space_group": "Cm", "property": "a dopant's or impurity's charge states, levels and formation energy", "of": {"defect": "Ta on In's site"}, "series": ["Guests on In's site in InAl7N8 (Cm)", "Ta on In's site in different crystals"], "results": {"r²SCAN": {"method": {"name": "r²SCAN supercell at one k-point, searched from several starting structures in PBEsol, corrected for its size, and set against HSE06's band edges, with the energies of the states that are stable or nearly so from a larger supercell of 128 atoms", "program": "VASP 6.6.1 for the supercells and the alignment of the band edges, and our DFT code for the host's permittivities, gap in HSE06 and competing phases, with our own scripts for the search, the relaxations and the size correction", "known_error": "As it's run here, against 33 measured levels of 4d and 5d metals on a site (21 in Si or Ge), this method was 0.18 eV off on average, or 14% of the gap (35% at worst), and mostly too high, where guessing mid-gap is 26% off. Any that it didn't find in the gap (5) count as at its edge. That passed our mark. The tests of the method as it's run here weren't blind: the calculation, and our rules for which values count, were refined after results on those cases had been seen, though nothing was fitted to them. Formation energies were checked only for 8 interstitial 3d metals in Si, and were 0.43 eV (16%) from measured ones on average, and mostly too low.", "formation_energies": "They are VASP's, all lowered by 0.07 eV, which is our DFT code's difference from it on single points at a charge of +2, each with its own elements. That is because VASP's PAW files here are lighter."}, "values": {"host_band_gap_in_HSE06_eV": 4.53, "stable_charges": [2, 1, 0], "transition_levels": [{"charges": "+2/+1", "above_valence_band_eV": 3.47, "below_conduction_band_eV": 1.06}, {"charges": "+1/0", "above_valence_band_eV": 4.19, "below_conduction_band_eV": 0.34}], "formation_energy_with_fermi_level_at_valence_band_top_eV": {"+2": -3.55, "+1": -0.08, "0": 4.11, "-1": 8.73, "-2": 14.04}, "formation_energy_with_fermi_level_in_mid_gap_eV": 0.98, "growth_for_these_energies": {"chemical_potentials_from_elements_at_0_K_eV": {"Ta": -3.05, "In": 0.0}, "in_equilibrium_with": ["the phases into which the crystal would decompose, in its place", "elemental In", "solid InN from the Materials Project", "solid Ta₃N₅ from the Materials Project"]}, "unpaired_electrons": {"+2": 0, "+1": 1, "0": 2}, "capture_of_a_carrier": {"charge_before": 1, "captures": "hole", "zero_phonon_line_eV": 3.47, "relaxation_energy_eV": 0.76, "mean_phonon_energy_meV": 90, "huang_rhys_factor": 8.4, "classical_barrier_to_nonradiative_capture_eV": 2.44, "emission_peak_if_radiative_eV": 2.72, "emission_width_at_300_K_eV": 0.63}}, "bader_charges": {"method": "Bader's partition of r²SCAN's density in our DFT code, on VASP's structures and spins, in units of e. They are usually much smaller than formal charges.", "by_the_cell's_charge": {"+2": {"guest": 2.54, "atom_that_it_replaces": 1.54, "nearest_neighbours": [{"element": "N", "count": 4, "mean_charge": -2.14, "in_the_perfect_crystal": -2.27}]}, "+1": {"guest": 2.17, "atom_that_it_replaces": 1.54, "nearest_neighbours": [{"element": "N", "count": 4, "mean_charge": -2.23, "in_the_perfect_crystal": -2.27}]}, "0": {"guest": 1.78, "atom_that_it_replaces": 1.54, "nearest_neighbours": [{"element": "N", "count": 4, "mean_charge": -2.29, "in_the_perfect_crystal": -2.27}]}}}, "second_code": {"method": "Our DFT code repeated the stable states in r²SCAN as single points on VASP's structures and spins, with its own PAW files and its own energies of the elements. It then searched each for a lower electronic state, with the spin free and the atoms held. The structures, the band edges, any change in a larger supercell and any hydrogen-like estimate are taken from the first calculation, so those aren't checked.", "levels_above_valence_band": {"(+2/+1)": {"VASP_eV": 3.47, "dft_eV": 3.52, "difference_as_percent_of_the_gap": 1.0}, "(+1/0)": {"VASP_eV": 4.19, "dft_eV": 4.21, "difference_as_percent_of_the_gap": 0.4}}, "formation_energy_from_the_elements_in_mid_gap": {"VASP_eV": -2.0, "dft_eV": -2.07, "difference_as_percent": -3.8}, "search_by_charge": {"+2": "It found no state more than 0.05 eV lower.", "+1": "It found no state more than 0.05 eV lower.", "0": "It found no state more than 0.05 eV lower."}}, "g0w0": {"method": "Our DFT code ran G₀W₀ from r²SCAN, without spin–orbit coupling, on the host's own cell, with a k-mesh of 3×3×3, and on the defect's closed shells, with the supercell's 64 sites and one k-point. A closed shell's quasiparticle gives the level with the atoms held, and our own code corrects that for the cell's size, taking its charge as a point. VASP's energy of the relaxation that follows is added where an electron leaves, and subtracted where one arrives. A level that takes several electrons at once is the mean of its steps. These levels weren't converged in the cell's size or checked against measurements, and a d or f level can depend strongly on the functional from which G₀W₀ starts.", "host's_gap_eV": 5.17, "levels": {"(+2/+1)": {"r²SCAN's_level_as_percent_of_HSE06's_gap": 77, "G₀W₀'s_level_above_its_valence_band_eV": 3.64, "as_percent_of_its_gap": 70, "steps": [{"from_charge": 2, "to_charge": 1, "G₀W₀'s_level_with_the_atoms_held_eV": 4.3, "r²SCAN's_relaxation_energy_eV": 0.69, "change_in_a_larger_supercell_eV": 0.03}]}}}}, "HSE06": {"method": {"name": "HSE06 supercell at one k-point, with the atoms relaxed from where r²SCAN left them after a search in PBEsol, and corrected for its size, with r²SCAN's changes of energy in a larger supercell of 128 atoms", "program": "Our DFT code, after the semilocal runs in VASP 6.6.1, with our own scripts for the search, the relaxations and the size correction", "known_error": "As it's run here, against 33 measured levels of 4d and 5d metals on a site (21 in Si or Ge), this method was 0.12 eV off on average, or 10% of the gap (32% at worst), and mostly too high, where guessing mid-gap is 26% off. Any that it didn't find in the gap (6) count as at its edge. That passed our mark. The tests of the method as it's run here weren't blind: the calculation, and our rules for which values count, were refined after results on those cases had been seen, though nothing was fitted to them."}, "values": {"host_band_gap_eV": 4.54, "stable_charges": [2, 1, 0], "transition_levels": [{"charges": "+2/+1", "above_valence_band_eV": 3.37, "below_conduction_band_eV": 1.17}, {"charges": "+1/0", "above_valence_band_eV": 4.14, "below_conduction_band_eV": 0.4}], "capture_of_a_carrier": {"charge_before": 1, "captures": "hole", "zero_phonon_line_eV": 3.37, "relaxation_energy_eV": 0.72, "mean_phonon_energy_meV": 90, "huang_rhys_factor": 7.9, "classical_barrier_to_nonradiative_capture_eV": 2.46, "emission_peak_if_radiative_eV": 2.65, "emission_width_at_300_K_eV": 0.62}}}, "DD-RSH-CAM": {"method": {"name": "DD-RSH-CAM supercell at one k-point, with the atoms relaxed from where r²SCAN left them after a search in PBEsol, and corrected for its size, with r²SCAN's changes of energy in a larger supercell of 128 atoms", "program": "Our DFT code, after the semilocal runs in VASP 6.6.1, with our own scripts for the search, the relaxations and the size correction", "known_error": "As it's run here, against 31 measured levels of 4d and 5d metals on a site (21 in Si or Ge), this method was 0.17 eV off on average, or 13% of the gap (32% at worst), and mostly too high, where guessing mid-gap is 25% off. Any that it didn't find in the gap (6) count as at its edge. That passed our mark. It gave no value for 2 more. The tests of the method as it's run here weren't blind: the calculation, and our rules for which values count, were refined after results on those cases had been seen, though nothing was fitted to them."}, "values": {"host_band_gap_eV": 5.22, "stable_charges": [2, 1, 0, -1], "transition_levels": [{"charges": "+2/+1", "above_valence_band_eV": 3.88, "below_conduction_band_eV": 1.34}, {"charges": "+1/0", "above_valence_band_eV": 4.68, "below_conduction_band_eV": 0.54}, {"charges": "0/-1", "above_valence_band_eV": 5.18, "below_conduction_band_eV": 0.04}], "capture_of_a_carrier": {"charge_before": 1, "captures": "hole", "zero_phonon_line_eV": 3.88, "relaxation_energy_eV": 0.75, "mean_phonon_energy_meV": 91, "huang_rhys_factor": 8.3, "classical_barrier_to_nonradiative_capture_eV": 3.23, "emission_peak_if_radiative_eV": 3.12, "emission_width_at_300_K_eV": 0.64}}}}, "agreement": "The functionals r²SCAN, HSE06 and DD-RSH-CAM agree that this defect can turn positive (a donor level), but not on whether it can also turn negative (an acceptor level): in r²SCAN and HSE06 it is stable at a charge of +2, +1 and 0; in DD-RSH-CAM at +2, +1, 0 and −1. A level counts here however deep it is, and needn't dope the crystal. Of the levels that can be compared, (+2/+1) differs most: r²SCAN, HSE06 and DD-RSH-CAM put it 77%, 74% and 74% of the way up their gaps, and differ by 3% of the gap. These results aren't independent: the hybrids start from r²SCAN's structures and spins, or from each other's, and try no other charge, and r²SCAN takes HSE06's band edges.", "formation_energy_from_the_elements_in_mid_gap": {"about": "The guest comes from its element at 0 K, and any atom that it replaces returns to its own, so no compound limits their chemical potentials. The Fermi level is in the middle of HSE06's gap, and each method has its own lowest charge there. The elements have r²SCAN's structures and magnetic orders in each method, but for weak moments and moves worth under 0.05 eV, and any change that r²SCAN found in a larger supercell is added in each. Unless it's noted otherwise, the r²SCAN and rev-vdW-DF2 values are VASP's, shifted by our DFT code's difference from it on single points in r²SCAN. The HSE06 value comes from the same code and supercells as its levels, with no dispersion forces. The rev-vdW-DF2 value comes from single points in VASP on r²SCAN's structures and spins, at each charge within 0.5 eV of the lowest in r²SCAN. HSE06's and rev-vdW-DF2's formation energies haven't been checked against measurements. HSE06's value rests on elemental Ta, and a hybrid is poorly suited to a metal with partly filled d bands.", "r²SCAN": {"program": "VASP, shifted towards our DFT code", "charge": 2, "energy_eV": -2.07}, "HSE06": {"program": "our DFT code", "charge": 2, "energy_eV": -2.0, "by_charge_with_fermi_level_at_valence_band_top_eV": {"+2": -6.54, "+1": -3.17, "0": 0.97}}, "rev-vdW-DF2": {"program": "VASP, shifted towards our DFT code", "charge": 2, "energy_eV": -1.95}, "agreement": {"on_the_sign": "they agree", "spread_eV": 0.12, "spread_as_percent_of_the_mean_size": 6}}, "explaining_quantities": {"about": "These are for the first supercell, and the charges that came out stable, except those whose energy is only an estimate. Each functional relaxes from the last one's structure, and stops once it's predicted to gain under 8 meV more (16 in r²SCAN, after its first step), so distances may be a few hundredths of an Å off its own minimum, or still the last one's. One k-point can split bonds that should be equal, by as much as 6% for a soft centre in a narrow gap, and so a splitting of that size doesn't show a real distortion. A guest's move off its site may be false too. Orbitals are Kohn–Sham ones at the supercell's one k-point, which misses the band edges, and count from that functional's own valence-band top with no correction for the cell's charge, so they aren't transition levels. The nearest atoms needn't all be bonded.", "host_band_edges_on_r²SCAN's_structure_with_the_mean_potentials_aligned": {"r²SCAN": {"valence_band_top_eV": 0.0, "conduction_band_bottom_eV": 3.81}, "HSE06": {"valence_band_top_eV": -0.63, "conduction_band_bottom_eV": 3.9}}, "host_static_permittivity_in_r²SCAN_principal_values": [8.3, 8.3, 9.5], "r²SCAN": {"moments_and_shares": "within VASP's atomic spheres", "nearest_atoms_of_the_replaced_atom_Å": {"N": [2.08, 2.08, 2.09, 2.11]}, "by_charge": {"+2": {"nearest_atoms_Å": {"N": [1.94, 1.94, 1.94, 1.96]}, "guest_off_its_site_Å": 0.05, "largest_move_of_a_host_atom_Å": 0.2, "the_cell's_moment_μB": 0, "highest_filled_orbital": {"eV": -0.25, "percent_on_the_guest": 0}, "lowest_empty_orbital": {"eV": 3.65, "percent_on_the_guest": 77}}, "+1": {"nearest_atoms_Å": {"N": [1.97, 1.98, 2.02, 2.06]}, "guest_off_its_site_Å": 0.1, "largest_move_of_a_host_atom_Å": 0.16, "the_cell's_moment_μB": 1, "moment_on_the_guest_μB": 0.63, "highest_filled_orbital": {"eV": 3.25, "percent_on_the_guest": 76}, "lowest_empty_orbital": {"eV": 3.95, "percent_on_the_guest": 78}}, "0": {"nearest_atoms_Å": {"N": [1.93, 2.03, 2.06, 2.15]}, "guest_off_its_site_Å": 0.21, "largest_move_of_a_host_atom_Å": 0.12, "the_cell's_moment_μB": 2, "moment_on_the_guest_μB": 0.88, "highest_filled_orbital": {"eV": 3.33, "percent_on_the_guest": 77}, "lowest_empty_orbital": {"eV": 4.19, "percent_on_the_guest": 72}}}}, "HSE06": {"moments_and_shares": "Hirshfeld's and Voronoi's, in our DFT code", "nearest_atoms_of_the_replaced_atom_Å": {"N": [2.08, 2.08, 2.08, 2.11]}, "by_charge": {"+2": {"no_atom_moved_in_this_functional": true, "nearest_atoms_Å": {"N": [1.93, 1.93, 1.94, 1.95]}, "guest_off_its_site_Å": 0.05, "largest_move_of_a_host_atom_Å": 0.2, "the_cell's_moment_μB": 0, "highest_filled_orbital": {"eV": -0.26, "percent_on_the_guest": 0}, "lowest_empty_orbital": {"eV": 4.6, "percent_on_the_guest": 51}}, "+1": {"nearest_atoms_Å": {"N": [1.96, 1.97, 2.01, 2.05]}, "guest_off_its_site_Å": 0.1, "largest_move_of_a_host_atom_Å": 0.16, "the_cell's_moment_μB": 1, "moment_on_the_guest_μB": 0.66, "highest_filled_orbital": {"eV": 3.39, "percent_on_the_guest": 55}, "lowest_empty_orbital": {"eV": 5.0, "percent_on_the_guest": 49}}, "0": {"nearest_atoms_Å": {"N": [1.94, 2.03, 2.07, 2.15]}, "guest_off_its_site_Å": 0.21, "largest_move_of_a_host_atom_Å": 0.11, "the_cell's_moment_μB": 2, "moment_on_the_guest_μB": 1.05, "highest_filled_orbital": {"eV": 3.34, "percent_on_the_guest": 48}, "lowest_empty_orbital": {"eV": 5.03, "percent_on_the_guest": 44}}}}, "DD-RSH-CAM": {"moments_and_shares": "Hirshfeld's and Voronoi's, in our DFT code", "nearest_atoms_of_the_replaced_atom_Å": {"N": [2.08, 2.08, 2.08, 2.11]}, "by_charge": {"+2": {"nearest_atoms_Å": {"N": [1.92, 1.92, 1.92, 1.94]}, "guest_off_its_site_Å": 0.04, "largest_move_of_a_host_atom_Å": 0.2, "the_cell's_moment_μB": 0, "highest_filled_orbital": {"eV": -0.26, "percent_on_the_guest": 0}, "lowest_empty_orbital": {"eV": 5.67, "percent_on_the_guest": 47}}, "+1": {"nearest_atoms_Å": {"N": [1.96, 1.97, 2.01, 2.05]}, "guest_off_its_site_Å": 0.1, "largest_move_of_a_host_atom_Å": 0.15, "the_cell's_moment_μB": 1, "moment_on_the_guest_μB": 0.67, "highest_filled_orbital": {"eV": 3.42, "percent_on_the_guest": 55}, "lowest_empty_orbital": {"eV": 5.94, "percent_on_the_guest": 48}}, "0": {"nearest_atoms_Å": {"N": [1.94, 2.02, 2.07, 2.16]}, "guest_off_its_site_Å": 0.22, "largest_move_of_a_host_atom_Å": 0.11, "the_cell's_moment_μB": 2, "moment_on_the_guest_μB": 1.06, "highest_filled_orbital": {"eV": 3.47, "percent_on_the_guest": 32}, "lowest_empty_orbital": {"eV": 5.96, "percent_on_the_guest": 40}}, "-1": {"nearest_atoms_Å": {"N": [1.93, 2.13, 2.15, 2.15]}, "guest_off_its_site_Å": 0.28, "largest_move_of_a_host_atom_Å": 0.18, "the_cell's_moment_μB": 3, "moment_on_the_guest_μB": 1.43, "highest_filled_orbital": {"eV": 3.68, "percent_on_the_guest": 39}, "lowest_empty_orbital": {"eV": 6.19, "percent_on_the_guest": 11}}}}}, "structure": {"host": {"relaxed_in": "r²SCAN", "relaxed_by": "our DFT code", "cell": {"a": 10.17, "b": 6.315, "c": 7.464, "beta": 132.77}, "sites": [["In", "2a", 0, 0, 0], ["Al", "2a", 0.0872, 0, 0.6678], ["Al", "2a", 0.5008, 0, 0.0076], ["Al", "2a", 0.5767, 0, 0.6676], ["Al", "4b", 0.2497, 0.2528, 0.5039], ["Al", "4b", 0.3373, 0.2498, 0.1753], ["N", "2a", 0.2086, 0, 0.0022], ["N", "2a", 0.277, 0, 0.6695], ["N", "2a", 0.6919, 0, 0.0059], ["N", "2a", 0.7506, 0, 0.6437], ["N", "4b", 0.0273, 0.2674, 0.1858], ["N", "4b", 0.439, 0.2528, 0.5054]], "starting_structure": "an ordered model of a disordered alloy, made by putting other elements into a structure from the Materials Project or the Crystallography Open Database and relaxing it with the learned potential PET-OMat"}, "defect_in_r²SCAN": {"supercell_vectors_Å": [[-5.07, 6.315, 5.478], [5.07, 6.315, -5.478], [-5.1, 6.315, -5.481]], "the_16_nearest_atoms_from_the_guest_by_charge_Å": {"+2": [["N", -0.58, 1.59, 0.94], ["N", -0.58, -1.59, 0.94], ["N", -0.64, 0.0, -1.84], ["N", 1.96, 0.0, 0.0], ["N", -3.11, 0.0, 0.02], ["Al", -2.55, -1.58, 0.95], ["Al", -2.55, 1.58, 0.95], ["Al", 0.03, -1.6, -2.74], ["Al", 0.03, 1.6, -2.74], ["Al", 2.57, -1.62, 0.97], ["Al", 2.57, 1.62, 0.97], ["Al", 0.03, -3.19, 0.0], ["Al", 0.03, 3.19, 0.0], ["Al", -2.62, 0.0, -1.83], ["Al", 0.04, -1.58, 2.78], ["Al", 0.04, 1.59, 2.78]], "+1": [["N", -0.52, 1.66, 0.93], ["N", -0.52, -1.67, 0.92], ["N", -0.65, -0.01, -1.91], ["N", 2.06, -0.01, 0.04], ["N", -3.04, -0.01, 0.01], ["Al", -2.46, 1.58, 0.94], ["Al", -2.46, -1.6, 0.94], ["Al", 0.08, 1.56, -2.74], ["Al", -2.56, -0.01, -1.86], ["Al", 0.08, -1.58, -2.74], ["Al", 0.1, 1.59, 2.75], ["Al", 0.09, -1.6, 2.74], ["Al", 0.09, 3.19, -0.02], ["Al", 2.63, 0.0, -1.82], ["Al", 0.09, -3.2, -0.01], ["Al", 2.62, 1.58, 0.95]], "0": [["N", -0.74, -0.19, -1.77], ["N", -0.66, 1.46, 1.25], ["N", 2.05, -0.13, 0.18], ["N", -0.62, -1.7, 1.17], ["Al", 0.03, 1.47, -2.47], ["Al", 0.01, 2.93, 0.18], ["Al", 2.59, -0.1, -1.66], ["Al", 0.01, -1.75, -2.56], ["Al", -2.66, -0.13, -1.66], ["Al", 2.54, 1.46, 1.12], ["N", -3.14, -0.12, 0.2], ["Al", -2.54, 1.45, 1.16], ["Al", -2.5, -1.68, 1.15], ["Al", 0.0, -3.23, 0.23], ["Al", 2.53, -1.7, 1.14], ["Al", 0.0, 1.45, 2.98]]}}}, "notes": {"on all the methods": ["Charges from +2 to −4 were calculated, in a supercell of 64 atoms whose images lie 9.8 Å apart. There, at one mean-value k-point, away from Γ, VASP relaxed 72 defect structures with PBEsol, and then, with r²SCAN, the best at each charge that the defect held. A relaxation stops, often at its first step in the second functional, once it is predicted to gain under 4 meV more in the first or 8 meV in the second (16 after its first step), and that gain is counted. One that runs out of steps may have up to 50 meV left. The size correction (after Kumagai and Oba) uses a static permittivity of 8.3 to 9.5 by axis. Of the structures in PBEsol, 32 began from random distortions, at charges of +2, +1, 0 and −1, and one of these came to no usable end. Where PBEsol left other forms near the best there, the lowest few were relaxed in r²SCAN too. Last, three in PBEsol began from the best structure of a nearby charge. That stage found no clearly lower state that is counted. Since the first supercell's size can decide between close structures, one more of them, at a charge of 0, was relaxed in r²SCAN in a larger one too. No clearly lower state came of that.", "Only the nearest neighbours are listed, so longer bonds may be left out.", "Every value leaves out spin–orbit coupling, which in r²SCAN hardly changes the host's gap. It is strong in the 5d shell of Ta, so any level or spin that involves that shell is less sure.", "The host was relaxed with its symmetry kept. On a coarser k-mesh that both codes took, VASP's gap with the supercell's PAW files differs from our DFT code's in HSE06 by −0.011 eV (−0.2%), and in DD-RSH-CAM by −0.041 eV (−0.8%). The conduction-band bottom is set by our DFT code's gap, so depths below it from VASP's cells would change by as much against VASP's own.", "DD-RSH-CAM's share of exact exchange comes from the electronic permittivity in r²SCAN, and wasn't made self-consistent. Fitted to the screening in the random-phase approximation on r²SCAN's bands, its inverse range is 1.43 Å⁻¹.", "The search can still miss a lower structure. In 91 settled defects of a random sample, twelve further random starting structures at each charge that they held lowered the least energy at some Fermi level by over 0.1 eV in 11, in r²SCAN's first supercell. The median of those falls was 0.4 eV (17% of the gap), and the largest 1.9 eV. Counting unstable charges too, 27 of 424 states fell by over 0.1 eV. This record's values include no such further random structures.", "To scale any error here, 0.1 eV is 2.2% of this crystal's gap in HSE06. The tests and other runs of ours that the methods' notes cite mostly used earlier builds of the programs."], "on r²SCAN": ["Aligned by the mean electrostatic potential, HSE06's valence-band top lies 0.63 eV below r²SCAN's, and its conduction-band bottom 0.09 eV above r²SCAN's, whose gap is 3.81 eV with the supercell's settings. Unless it is said below, a deep level stays put while those edges move, so its depth changes by that edge's shift.", "With r²SCAN, VASP also relaxed the states that are stable or nearly so in a larger supercell, of 128 atoms whose images lie 12.0 Å apart, and corrected them likewise. That changed their energies by +0.01 eV at +2, +0.04 eV at +1, +0.03 eV at 0 and +0.10 eV at −1. The results include those changes, while the structures and the relaxation that follows a capture are the first cell's. Any other charge takes the change of the nearest one that was repeated. Counting from the valence-band top, the first cell alone gave (+2/+1) at 3.44 eV; (+1/0) at 4.20 eV.", "No negative state was found to be stable in the gap (though the crossing (0/−1) lies only 0.09 eV inside the conduction band).", "At a charge of +2, it has 4 N at 1.94 Å, where In had 4 N at 2.08 to 2.11 Å. At a charge of +1, with one unpaired electron and 87% of the atoms' spin on one Ta, it has 4 N at 1.97 to 2.06 Å, where In had 4 N at 2.08 to 2.11 Å. At a charge of 0, with two unpaired electrons and 73% of the atoms' spin on one Ta, it has 4 N at 1.93 to 2.15 Å, where In had 4 N at 2.08 to 2.11 Å.", "By these energies the crystal can't form from N₂ at 1000 K and 1 bar (−1.03 eV for N), so, of the growths that its competing phases allow, the one that needs the least of that gas is taken, whether or not it is the best. These energies put the crystal 45 meV per atom above its competing phases of other formulas, so it is taken as level with them, which narrows the chemical potentials' range or fixes them.", "At a charge of +1 the defect can capture a hole from the valence-band top, which frees 3.47 eV. The atoms then move, by 1.2 amu^½ Å in mass-weighted distance, and give 0.76 eV to phonons, so the emission peaks at 2.72 eV. Of that relaxation, 0.22 eV is the correction for the cell's size, mostly for the ions' polarisation beyond it. The motion and its forces are only those within the cell. By the forces that set off that motion, the phonons' mean energy is 90 meV, and so the Huang–Rhys factor is 8.4. That makes the band 0.61 eV wide at half its height in the cold, and 0.63 eV at 300 K. The two states' parabolas cross 2.4 eV up, which is the classical barrier to capture without light. Any error in HSE06's gap passes into these energies. Stiff modes rule the phonons' mean energy, so the Huang–Rhys factor is a lower bound. This isn't the light of a transition within Ta's own d or f shells, which wasn't calculated. In our tests of an earlier version of this method in GaN, emission peaks were 0.15 to 0.9 eV too low, or 4 to 26% of its gap.", "Where Ta has a partly filled d or f shell, its levels are less sure, since r²SCAN misplaces such a shell.", "With the Fermi level at the valence-band top, the formation energy is 19.62 eV at a charge of −3 and 25.44 eV at −4. By these runs those charges are never stable, and in a larger cell the defect may not keep them.", "With the Fermi level less than 1.78 eV above the valence-band top its energy is below zero, so it would form until it had pushed the Fermi level back.", "HSE06 often makes so wide a gap too narrow, by a few tenths of an eV or, in the widest, by over 2 eV, so levels may lie further from one edge or both than is given, and one just inside the true gap may be missed. The edges' error also passes into the formation energies of charged states, and of those with a shallow or localised carrier.", "The chemical potentials rest on energies at 0 K in r²SCAN, by our DFT code, of the elements, the host and any competing phases, each relaxed within its symmetry and searched for lower magnetic states in small cells. Those phases were picked from lists of known and predicted crystals by earlier calculations and learned potentials' estimates, so one may have been missed. Unmeasured cells that seem to be only the host with a little of the guest weren't counted."], "on HSE06": ["Our DFT code then relaxed the perfect cell and nine of the defect's structures in HSE06, on the same lattice. The perfect cell's atoms moved by up to 0.01 Å, which gained 0.01 eV, and the defect's structures were given the same moves beforehand. The valence-band top and the gap of 4.54 eV are HSE06's by our DFT code for the crystal's own cell, whose atoms were relaxed likewise, but on a k-mesh and with its symmetry kept. That widened the gap by 0.01 eV.", "At each structure's end our DFT code searched for a lower electronic state, with the net spin free. The atoms were held in that search, so it can miss a state that is lower only once they have moved. For the states that count it found none more than 0.03 eV lower.", "With r²SCAN, VASP also relaxed the states that are stable or nearly so in a larger supercell, of 128 atoms whose images lie 12.0 Å apart, and corrected them likewise. That changed their energies by +0.01 eV at +2, +0.04 eV at +1, +0.03 eV at 0 and +0.10 eV at −1. HSE06 wasn't run in that cell, and its energies at those charges are given the same changes. Any other charge takes the change of the nearest one that was repeated.", "As the Fermi level rises through the gap, the defect's charge goes from +2 to +1, then 0. (+2/+1) lies 3.37 eV above the valence-band top and 1.17 eV below the conduction-band bottom. (+1/0) lies 4.14 eV above the valence-band top and 0.40 eV below the conduction-band bottom. No negative state was found to be stable in the gap (though the crossing (0/−1) lies only 0.09 eV inside the conduction band).", "Counting from the valence-band top, the study from r²SCAN's energies, in HSE06's gap of 4.53 eV on r²SCAN's structure, has (+2/+1) at 3.47 eV; (+1/0) at 4.19 eV.", "At a charge of +2, it has 4 N at 1.94 Å, where In had 4 N at 2.07 to 2.10 Å. At a charge of +1, with one unpaired electron and 65% of the atoms' spin on one Ta, it has 4 N at 1.96 to 2.05 Å, where In had 4 N at 2.07 to 2.10 Å. At a charge of 0, with two unpaired electrons and 53% of the atoms' spin on one Ta, it has 4 N at 1.94 to 2.15 Å, where In had 4 N at 2.07 to 2.10 Å.", "The defect's own relaxation in HSE06 gained 0.00 eV at +2, 0.00 eV at +1, 0.01 eV at 0, 0.01 eV at −1, 0.05 eV at −2, 0.00 eV at −3 and 0.01 eV at −4.", "At a charge of +1 the defect can capture a hole from the valence-band top, which frees 3.37 eV. The atoms then move, by 1.2 amu^½ Å in mass-weighted distance, and give 0.72 eV to phonons, so the emission peaks at 2.65 eV. Of that relaxation, 0.21 eV is the correction for the cell's size, mostly for the ions' polarisation beyond it. The motion and its forces are only those within the cell. By the forces that set off that motion, the phonons' mean energy is 90 meV, and so the Huang–Rhys factor is 7.9. That makes the band 0.60 eV wide at half its height in the cold, and 0.62 eV at 300 K. The two states' parabolas cross 2.5 eV up, which is the classical barrier to capture without light. Any error in HSE06's gap passes into these energies. Stiff modes rule the phonons' mean energy, so the Huang–Rhys factor is a lower bound. This isn't the light of a transition within Ta's own d or f shells, which wasn't calculated. This hybrid's light, as it's calculated here, wasn't checked against measurement.", "Where Ta has a partly filled d or f shell, its levels are less sure, since its starting structures and spins come from semilocal functionals, and a hybrid too can misplace such a shell.", "HSE06 often makes so wide a gap too narrow, by a few tenths of an eV or, in the widest, by over 2 eV, so levels may lie further from one edge or both than is given, and one just inside the true gap may be missed."], "on DD-RSH-CAM": ["Our DFT code then relaxed the perfect cell and nine of the defect's structures in DD-RSH-CAM, on the same lattice. The perfect cell's atoms moved by up to 0.01 Å, which gained 0.01 eV, and the defect's structures were given the same moves beforehand. The valence-band top and the gap of 5.22 eV are DD-RSH-CAM's by our DFT code for the crystal's own cell, whose atoms were relaxed likewise, but on a k-mesh and with its symmetry kept. That widened the gap by 0.01 eV. DD-RSH-CAM's share of exact exchange falls from 100% at short range to 22% at long range, which is the inverse of the crystal's electronic permittivity, and is half way between at 0.3 Å.", "At each structure's end our DFT code searched for a lower electronic state, with the net spin free. The atoms were held in that search, so it can miss a state that is lower only once they have moved. For the states that count it found none more than 0.03 eV lower.", "With r²SCAN, VASP also relaxed the states that are stable or nearly so in a larger supercell, of 128 atoms whose images lie 12.0 Å apart, and corrected them likewise. That changed their energies by +0.01 eV at +2, +0.04 eV at +1, +0.03 eV at 0 and +0.10 eV at −1. DD-RSH-CAM wasn't run in that cell, and its energies at those charges are given the same changes. Any other charge takes the change of the nearest one that was repeated.", "As the Fermi level rises through the gap, the defect's charge goes from +2 to +1, then 0, then −1. (+2/+1) lies 3.88 eV above the valence-band top and 1.34 eV below the conduction-band bottom. (+1/0) lies 4.68 eV above the valence-band top and 0.54 eV below the conduction-band bottom. (0/−1) lies 5.18 eV above the valence-band top and 0.04 eV below the conduction-band bottom.", "Counting from the valence-band top, the study from r²SCAN's energies, in HSE06's gap of 4.5 eV, has (+2/+1) at 3.47 eV; (+1/0) at 4.19 eV. That puts (+2/+1) 1.06 eV and (+1/0) 0.34 eV below HSE06's conduction-band bottom.", "At a charge of +2, it has 4 N at 1.92 Å, where In had 4 N at 2.07 to 2.11 Å. At a charge of +1, with one unpaired electron and 67% of the atoms' spin on one Ta, it has 4 N at 1.96 to 2.05 Å, where In had 4 N at 2.07 to 2.11 Å. At a charge of 0, with two unpaired electrons and 53% of the atoms' spin on one Ta, it has 4 N at 1.94 to 2.16 Å, where In had 4 N at 2.07 to 2.11 Å. At a charge of −1, with three unpaired electrons and 48% of the atoms' spin on one Ta, it has 4 N at 1.93 to 2.15 Å, where In had 4 N at 2.07 to 2.11 Å, and lies 0.3 Å off the site.", "The defect's own relaxation in DD-RSH-CAM gained 0.01 eV at +2, 0.01 eV at +1, 0.02 eV at 0, 0.02 eV at −1, 0.07 eV at −2, 0.01 eV at −3 and 0.02 eV at −4.", "At a charge of +1 the defect can capture a hole from the valence-band top, which frees 3.88 eV. The atoms then move, by 1.2 amu^½ Å in mass-weighted distance, and give 0.75 eV to phonons, so the emission peaks at 3.12 eV. Of that relaxation, 0.23 eV is the correction for the cell's size, mostly for the ions' polarisation beyond it. The motion and its forces are only those within the cell. By the forces that set off that motion, the phonons' mean energy is 91 meV, and so the Huang–Rhys factor is 8.3. That makes the band 0.62 eV wide at half its height in the cold, and 0.64 eV at 300 K. The two states' parabolas cross 3.2 eV up, which is the classical barrier to capture without light. Any error in DD-RSH-CAM's gap passes into these energies. Stiff modes rule the phonons' mean energy, so the Huang–Rhys factor is a lower bound. This isn't the light of a transition within Ta's own d or f shells, which wasn't calculated. This hybrid's light, as it's calculated here, wasn't checked against measurement.", "Where Ta has a partly filled d or f shell, its levels are less sure, since its starting structures and spins come from semilocal functionals, and a hybrid too can misplace such a shell.", "The level (0/−1) lies so near the conduction-band bottom that the charge −1 may not be stable."]}, "run_times": ["HSE06 single point, with a search for lower states, in our DFT code, 2 runs (64 atoms): 61 to 89 s each on 8 vCPUs (AMD EPYC).", "HSE06 relaxation, with a search for lower states, in our DFT code, 10 runs (64 atoms): 68 to 2,237 s each on 8 vCPUs (AMD EPYC, Intel Xeon).", "HSE06 band edges of the host in our DFT code (16 atoms): 20 s on 16 vCPUs (AMD EPYC).", "HSE06 relaxation of the host's own cell in our DFT code (16 atoms): 82 s on 8 vCPUs (Intel Xeon).", "HSE06 band edges of the host in our DFT code (16 atoms): 69 s on 8 vCPUs (Intel Xeon).", "DD-RSH-CAM single point, with a search for lower states, in our DFT code, 2 runs (64 atoms): 67 to 201 s each on 8 vCPUs (AMD EPYC).", "DD-RSH-CAM relaxation, with a search for lower states, in our DFT code, 10 runs (64 atoms): 85 to 1,998 s each on 8 vCPUs (AMD EPYC, Intel Xeon).", "DD-RSH-CAM band edges of the host in our DFT code (16 atoms): 29 s on 16 vCPUs (AMD EPYC).", "DD-RSH-CAM relaxation of the host's own cell in our DFT code (16 atoms): 123 s on 8 vCPUs (Intel Xeon).", "DD-RSH-CAM band edges of the host in our DFT code (16 atoms): 55 s on 8 vCPUs (Intel Xeon).", "HSE06 single point of a reference in our DFT code, 2 runs (1 atoms): 24 to 34 s each on 8 vCPUs (AMD EPYC).", "r²SCAN single point, with a search for lower states, in our DFT code, 4 runs (64 atoms): 17 to 67 s each on 8 vCPUs (AMD EPYC).", "r²SCAN single point of a reference in our DFT code, 2 runs (1 atoms): 5 s each on 8 vCPUs (AMD EPYC).", "G₀W₀ of the host in our DFT code (16 atoms): 14 s on 16 vCPUs (AMD EPYC).", "G₀W₀ of a doped supercell in our DFT code (64 atoms): 67 s on 16 vCPUs (Intel Xeon)."]}